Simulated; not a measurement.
{"formula": "K2ZnGeBr6", "space_group": "R3", "property": "spin–orbit splittings at the band edges", "method": {"name": "r²SCAN with spin–orbit coupling", "program": "dft", "known_error": "In our tests on 11 semiconductors with no atom heavier than tellurium, r²SCAN's split-off energies were typically 5% under the measured ones (in Carrier and Wei, arXiv:cond-mat/0403409), while its gaps are usually too narrow, and its spin splittings have had only one test against measurement (Sakano et al., arXiv:1205.3005)."}, "notes": ["The bands, and so the gap, were made self-consistent with spin–orbit coupling, with no atom moved.", "Coordinates of k are in the reciprocal axes of the conventional cell.", "The remaining notes are on the crystal's structure and ground state.", "The gap of a halide in r²SCAN+rVV10 is typically 25 to 35% too narrow, by our tests."], "caution": "The crystal's structure or ground state is in some doubt; see the notes after the results.", "structure": {"cell": {"a": 7.551, "c": 20.482}, "sites": [["K", "3a", 0, 0, 0], ["K", "3a", 0, 0, 0.4882], ["Zn", "3a", 0, 0, 0.2316], ["Ge", "3a", 0, 0, 0.765], ["Br", "9b", 0.0697, 0.3325, 0.8807], ["Br", "9b", 0.0908, 0.7497, 0.3708]], "relaxed_in": "r²SCAN+rVV10", "starting_structure": "a calculated one from the Alexandria database"}, "values": {"r²SCAN_gap_without_the_coupling_eV": 3.01, "r²SCAN_gap_with_the_coupling_eV": 2.99, "valence_top_at": "near k = (0.42, −0.25, 1.42)", "conduction_bottom_at": "zone-boundary point k = (0, 0, 1.5)", "valence_spin_splitting_meV": 14, "conduction_spin_splitting_meV": 0, "conduction_spin_splitting_coefficient_α_eV_Å": "under 0.05"}, "ground_state": {"method": "r²SCAN+rVV10", "program": "dft", "energy_above_hull_meV_per_atom": 60, "magnetic_order": "none"}, "notes_on_the_results": {"notes": ["Without the coupling, neither edge is a threefold level that lies clear of the other bands, so no split-off energy is given.", "Spins at the valence edge: the band's two branches lie 14 meV apart. The edge is a valley away from the k-points at which time reversal makes them meet, so it has no linear coefficient. Of such points the band comes nearest to the edge at the zone-boundary point k = (0, 0.5, 1), 21 meV lower, near which its branches part by 2αk, with α of 0.06 eV Å roughly along [1 −3 −1], under 0.05 roughly along [3 2 0], and next to nothing at right angles to both.", "Spins at the conduction edge: the band's two branches lie within 1 meV of each other. Near the zone-boundary point k = (0, 0, 1.5) they have no splitting that is linear in k, or one with a coefficient under 0.05 eV Å. The fit gives about 0.045, which is too small to be resolved here.", "The remaining notes are on the crystal's structure and ground state.", "The crystal's relaxation moved far from the starting structure."]}, "run_times": {"this_property": ["r²SCAN single point, 2 runs (10 atoms): 10 s (3×3×3 k-mesh) and 23 s (5×5×5 k-mesh) on 4 vCPUs (Intel Xeon).", "r²SCAN single point with band energies, 3 runs (10 atoms, 3×3×3 k-mesh): from 18 s (bands at 15 k-points) to 34 s (bands at 52 k-points) on 4 vCPUs (Intel Xeon), summing to 73 s.", "r²SCAN+SOC single point with band energies (10 atoms, 3×3×3 k-mesh, with a search for the band edges over many further k-points): 29 s on 16 vCPUs (Intel Xeon).", "Together these used 15 vCPU-minutes."]}}